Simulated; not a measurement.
{"formula": "GdF3", "space_group": "Pnma", "property": "orbital make-up of the electronic states", "method": {"name": "r²SCAN, with Löwdin's projections of the states", "program": "our DFT code", "known_error": "In our tests on 61 crystals, our DFT code and VASP agreed within 0.05 eV on a centre and 1 point on a share nine times in ten, but another choice of orbitals often changes a share by 10 to 60% of itself, and typically moves a centre by 0.1 eV, or by 0.3 for an early metal's d and 0.7 for a metal's p."}, "notes": ["Our DFT code projects the states on free atoms' orbitals, made orthogonal by Löwdin's method, and our own script averages over energy, so counts and shares are approximate.", "A shell's centre is the mean energy of the middle 80% of its filled states, over all its element's atoms, and its marks are the means around their 10% and 90% points. Its count includes its share of the bonds, so a formally empty shell has one too.", "What a shell has below the lowest energy that is counted, as in the 2s bands of N, O and F, is left out, so its count can be short.", "r²SCAN puts Gd's filled 4f states about 3 eV too high, and its empty ones too low.", "Energies are from the valence-band top, and states are counted down to −12 eV. A shell may have gaps between its marks, so its centre is a mean and needn't be a level. Weight in a distant band can pull a mark far out, and the centre too.", "The shares of the highest filled and the lowest empty state are means over any states that are degenerate with them. Those within 0.3 eV can differ, since a flatter band nearby can outweigh that state.", "The rest of the states lies in shells that aren't named, such as most elements' outer s, or in no orbital, as between the atoms. Most metals' empty p shells aren't projected on, so their neighbours' counts and shares take in part of that weight.", "The d shell of Gd is wide enough to take in part of the neighbours' states, so its weight in the filled states can be too high.", "These states are calculated without spin–orbit coupling, which would split Gd 4f.", "The remaining notes are on the crystal's structure and ground state.", "The gap of a halide in r²SCAN is typically 25 to 35% too narrow, by our tests.", "r²SCAN can choose the wrong magnetic order, or give one to a crystal that really has none."], "caution": "The crystal's structure or ground state is in some doubt; see the notes after the results.", "structure": {"cell": {"a": 6.561, "b": 6.982, "c": 4.387}, "sites": [["Gd", "4c", 0.1314, 0.25, 0.0647], ["F", "4c", 0.4798, 0.25, 0.9199], ["F", "8d", 0.1653, 0.564, 0.8878]], "relaxed_in": "r²SCAN", "starting_structure": "a calculated one from the Open Quantum Materials Database"}, "values": {"filled_shells": {"Gd 5d": {"electrons_per_atom": 0.9, "centre_eV": -2.42, "lower_mark_eV": -3.3, "upper_mark_eV": -1.0}, "Gd 4f": {"electrons_per_atom": 7.0, "centre_eV": -0.73, "lower_mark_eV": -1.6, "upper_mark_eV": -0.3}, "F 2p": {"electrons_per_atom": 5.5, "centre_eV": -1.55, "lower_mark_eV": -3.0, "upper_mark_eV": -0.3}}, "shares_within_0.3_eV_of_the_valence_band_top_percent": {"F 2p": 70, "Gd 4f": 29, "Gd 5d": 1, "the rest": 1}, "shares_within_0.3_eV_of_the_conduction_band_bottom_percent": {"Gd 4f": 98, "F 2p": 1}, "shares_of_the_highest_filled_state_percent": {"F 2p": 52, "Gd 4f": 47, "the rest": 1}, "shares_of_the_lowest_empty_state_percent": {"Gd 4f": 99, "the rest": 1}, "other_spins_edge_below_the_valence_band_top_eV": 0.16, "other_spins_edge_above_the_conduction_band_bottom_eV": 2.06, "top_and_bottom_have_opposite_spins": true}, "ground_state": {"method": "r²SCAN", "program": "our DFT code", "energy_above_hull_meV_per_atom": 0, "magnetic_order": "ferromagnetic", "kind_of_order_is_decided_in_this_method": false}, "notes_on_the_results": {"notes": ["The remaining notes are on the crystal's structure and ground state.", "The magnetic order is undecided, since the lowest states are too close to rank with confidence.", "The gap depends on the order: in r²SCAN and on the same k-points, another state, with opposed spins and no net moment, has a gap that is 0.13 eV wider."]}, "run_times": {"this_property": ["Our DFT code, r²SCAN single point with density of states (16 atoms, 96 k-points, 936-point k-mesh for the density of states, spin-polarised): 60 s on 16 vCPUs (AMD EPYC)."]}}